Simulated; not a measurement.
{"material": "amorphous In₆₈Mg₁₈Al₁₄ oxide", "family": "amorphous oxide semiconductors", "design": {"base": "In", "second": "Al", "second_percent": 14, "third": "Mg", "third_percent": 18, "fourth": null, "fourth_percent": 0}, "nominal_atomic_percent": {"Al": 5.81, "In": 28.22, "Mg": 7.47, "O": 58.51}, "method": "One cell of this glass, which learned potentials quenched from the melt and DFT then relaxed. One cell's values scatter about the glass's. Springs kept the hot anions from pairing. So fast a quench leaves more disorder than a real glass has, and the composition may really crystallise or unmix. VASP then calculated the cells in r²SCAN+rVV10 at one k-point, without spin. A cell counts as relaxed if no force is over 0.15 eV/Å. A learned potential proposes how the ions follow a strain or a field, and directions in which it slides are pinned. That can leave one cell's modulus a fifth too high. The moduli are Voigt's averages, an upper bound. Neighbours are counted within 1.32 times the cation's usual distance to its three nearest anions, and their means are over the cations. The mean bond length averages each kind of bond's median. The formation energy is from the elements' crystals and molecules, whose runs had their own cutoff and k-meshes, with no correction. The electrons' responses are plain r²SCAN's. The spectrum is of independent electrons on a finer mesh, with the empty bands raised by HSE06's shift. Tauc's line is fitted where α is 30,000 to 200,000 per cm, and no gap is given where it ends well below the cells' lowest transitions. The index is at 633 nm, from ε∞ in a finite field, with that spectrum's dispersion.", "check_against_measurements": {"summary": "Against measurements on dense films and bulk glasses of oxides and oxynitrides, this method's mean error, and its root-mean-square error in a change, were: density 1% low and 5% (45 cases); Young's modulus 18% low and 21% (29 cases); index 1% high and 3% (34 cases); dielectric constant κ 3% low and 37% (76 cases); Tauc gap 13% low and 23% (31 cases, and 1 with no value). Over amorphous materials of all sorts, they were 1% high and 2% for 50 bond lengths, and 1% high and 13% for 53 coordination numbers. No formation energy or thermal conductivity was compared.", "properties": {"density": {"bar": "met", "least_change_taken_as_resolved": "12%"}, "Young's modulus": {"bar": "missed, with an error in a change of 21% (23% among films), against a bar of 11% and 64% for predicting no change", "least_change_taken_as_resolved": "26%"}, "refractive index": {"bar": "missed, with an error in a change of 4.1% among films, against a bar of 3.5% and 19% for predicting no change", "least_change_taken_as_resolved": "7%"}, "dielectric constant κ": {"bar": "missed, with an error in a change of 37% (45% among films), against a bar of 15% and 90% for predicting no change", "least_change_taken_as_resolved": "57%"}, "mean bond length": {"bar": "missed, with an error in a change of 2.7% among films, against a bar of 2% and 22% for predicting no change", "least_change_taken_as_resolved": "4%"}, "mean coordination number": {"bar": "missed, with an error in a change of 13% (15% among films), against a bar of 10% and 69% for predicting no change", "least_change_taken_as_resolved": "17%"}}}, "atoms_in_the_cell": {"Al": 6, "In": 28, "Mg": 7, "O": 58}, "density_g_per_cm3": 5.819, "youngs_modulus_gpa": 97.612, "mean_coordination": 5.146, "mean_bond_length_angstrom": 2.079, "formation_energy_ev_per_atom": -2.144, "bulk_modulus_gpa": 72.849, "shear_modulus_gpa": 38.229, "failures": [], "structure_from_the_learned_potential": {"cubic_cell_side_angstrom": 10.882, "positions_angstrom": {"Al": [[6.073, 8.042, 9.619], [2.249, 7.842, 7.909], [1.818, 3.905, 5.906], [2.948, 0.836, 0.224], [10.486, 6.485, 6.321], [3.174, 8.59, 10.711]], "In": [[7.502, 4.034, 2.012], [7.874, 3.762, 5.761], [5.226, 6.893, 1.827], [1.233, 1.739, 3.166], [2.113, 5.726, 1.466], [2.11, 6.985, 4.602], [10.526, 8.841, 3.418], [4.088, 3.25, 1.671], [1.271, 5.215, 8.561], [4.017, 10.252, 2.644], [3.609, 2.557, 8.522], [6.046, 5.074, 9.764], [0.787, 0.728, 8.478], [10.458, 4.381, 3.49], [6.921, 0.928, 7.508], [4.735, 8.868, 5.335], [4.098, 10.377, 8.19], [7.512, 8.676, 7.12], [9.441, 7.082, 1.192], [4.749, 5.7, 6.968], [8.73, 10.472, 10.068], [6.244, 1.682, 10.811], [7.766, 6.586, 4.516], [6.752, 1.529, 3.773], [9.259, 3.168, 8.67], [4.241, 1.964, 5.184], [0.846, 3.012, 0.415], [9.689, 0.549, 5.595]], "Mg": [[0.472, 10.152, 0.702], [4.936, 4.903, 4.184], [0.012, 8.229, 9.357], [8.785, 6.176, 8.63], [1.925, 10.361, 5.321], [7.144, 9.42, 3.468], [9.16, 1.116, 2.276]], "O": [[0.567, 7.271, 7.749], [3.402, 7.16, 0.741], [3.08, 6.313, 8.093], [0.232, 7.905, 5.159], [7.961, 4.569, 9.36], [4.592, 8.956, 9.731], [3.985, 5.298, 2.46], [5.728, 9.922, 6.979], [6.278, 6.821, 0.008], [6.318, 2.108, 5.878], [9.402, 10.516, 1.103], [1.859, 3.403, 7.64], [9.406, 5.385, 5.079], [5.204, 2.954, 3.465], [3.553, 3.978, 5.486], [0.198, 10.797, 3.934], [7.32, 9.219, 9.281], [1.934, 8.435, 9.533], [7.927, 1.446, 9.438], [8.523, 10.505, 7.072], [2.964, 9.064, 6.855], [6.425, 5.204, 5.67], [8.887, 2.298, 6.789], [2.94, 8.981, 4.116], [0.617, 0.307, 6.546], [4.981, 4.119, 8.322], [0.938, 6.039, 3.104], [6.181, 6.933, 8.211], [8.618, 7.995, 3.016], [10.186, 4.967, 7.856], [0.743, 3.064, 4.771], [4.507, 1.074, 1.167], [5.317, 1.192, 8.989], [1.369, 1.018, 1.063], [1.198, 5.553, 5.926], [3.069, 2.683, 10.594], [8.854, 7.147, 6.885], [10.705, 10.132, 9.602], [6.572, 5.686, 3.0], [8.356, 0.165, 3.919], [4.168, 6.74, 5.18], [5.883, 3.753, 0.535], [2.064, 3.518, 2.116], [3.496, 1.131, 6.906], [6.793, 8.314, 5.111], [2.847, 9.949, 0.878], [5.461, 10.756, 4.145], [7.413, 1.841, 1.656], [8.244, 3.141, 3.823], [5.583, 8.815, 2.381], [10.813, 2.245, 9.593], [2.893, 0.824, 3.987], [9.246, 5.15, 1.847], [1.07, 5.036, 10.649], [10.417, 2.635, 2.172], [2.627, 0.443, 9.383], [0.26, 8.327, 1.496], [9.377, 7.33, 10.075]]}}, "structure_relaxed_by_dft": {"cubic_cell_side_angstrom": 10.849, "positions_angstrom": {"Al": [[6.074, 8.037, 9.613], [2.24, 7.812, 7.872], [1.803, 3.87, 5.896], [2.932, 0.843, 0.23], [10.455, 6.464, 6.289], [3.163, 8.564, 10.669]], "In": [[7.476, 4.017, 2.008], [7.869, 3.759, 5.767], [5.208, 6.88, 1.837], [1.225, 1.721, 3.163], [2.071, 5.754, 1.459], [2.116, 6.937, 4.581], [10.512, 8.782, 3.371], [4.055, 3.263, 1.683], [1.248, 5.193, 8.535], [4.005, 10.238, 2.631], [3.605, 2.561, 8.508], [6.02, 5.079, 9.76], [0.807, 0.759, 8.432], [10.414, 4.356, 3.476], [6.914, 0.92, 7.5], [4.722, 8.847, 5.311], [4.085, 10.351, 8.161], [7.481, 8.654, 7.092], [9.384, 7.057, 1.149], [4.742, 5.683, 6.956], [8.724, 10.438, 10.06], [6.222, 1.673, 10.792], [7.745, 6.568, 4.503], [6.745, 1.53, 3.775], [9.225, 3.163, 8.667], [4.231, 1.945, 5.175], [0.823, 3.017, 0.431], [9.67, 0.551, 5.571]], "Mg": [[0.514, 10.095, 0.699], [4.925, 4.892, 4.184], [0.003, 8.229, 9.303], [8.738, 6.161, 8.583], [1.887, 10.281, 5.272], [7.139, 9.394, 3.44], [9.141, 1.076, 2.258]], "O": [[0.557, 7.251, 7.712], [3.413, 7.11, 0.689], [3.065, 6.283, 8.071], [0.248, 7.889, 5.137], [7.931, 4.565, 9.358], [4.583, 8.938, 9.707], [3.938, 5.315, 2.489], [5.71, 9.893, 6.953], [6.296, 6.821, 0.038], [6.306, 2.104, 5.875], [9.402, 10.417, 1.132], [1.835, 3.373, 7.63], [9.388, 5.373, 5.057], [5.19, 2.954, 3.455], [3.539, 3.959, 5.482], [0.212, 10.739, 3.908], [7.29, 9.234, 9.251], [1.927, 8.425, 9.486], [7.923, 1.449, 9.436], [8.509, 10.465, 7.036], [2.952, 9.033, 6.817], [6.409, 5.189, 5.668], [8.881, 2.283, 6.78], [2.934, 8.931, 4.071], [0.622, 0.28, 6.517], [4.974, 4.112, 8.312], [0.901, 6.026, 3.104], [6.17, 6.92, 8.204], [8.596, 7.961, 2.985], [10.132, 4.951, 7.812], [0.716, 3.028, 4.774], [4.484, 1.072, 1.175], [5.31, 1.194, 8.973], [1.36, 1.021, 1.068], [1.196, 5.524, 5.906], [3.052, 2.693, 10.578], [8.817, 7.125, 6.838], [10.694, 10.13, 9.571], [6.547, 5.666, 2.993], [8.345, 0.159, 3.91], [4.167, 6.719, 5.172], [5.852, 3.745, 0.546], [2.03, 3.528, 2.134], [3.481, 1.137, 6.902], [6.772, 8.296, 5.078], [2.816, 9.912, 0.876], [5.448, 10.726, 4.141], [7.395, 1.814, 1.658], [8.224, 3.146, 3.823], [5.578, 8.818, 2.332], [10.786, 2.248, 9.573], [2.888, 0.809, 3.978], [9.221, 5.12, 1.804], [1.032, 5.038, 10.618], [10.363, 2.612, 2.169], [2.628, 0.452, 9.363], [0.294, 8.243, 1.448], [9.322, 7.344, 10.006]]}}, "run_times": ["melt and quench on the learned potential PET-MAD-S 1.6 (with VASP's single points, to correct its pressure), 6 runs (99 to 101 atoms): 1,994 to 6,646 s each on 16 vCPUs (AMD EPYC, Intel Xeon).", "r²SCAN+rVV10 relaxation in VASP, 6 runs (99 to 101 atoms): 646 to 3,890 s each on 16 vCPUs (AMD EPYC, Intel Xeon).", "r²SCAN response to a field in VASP, 4 runs (99 to 101 atoms): 942 to 2,333 s each on 16 vCPUs (AMD EPYC, Intel Xeon).", "r²SCAN+rVV10 force constants in VASP, 4 runs (99 to 101 atoms): 694 to 1,559 s each on 16 vCPUs (AMD EPYC, Intel Xeon).", "r²SCAN+rVV10 elastic constants in VASP, 6 runs (99 to 101 atoms): 980 to 1,967 s each on 16 vCPUs (AMD EPYC, Intel Xeon).", "HSE06 levels in VASP, 4 runs (99 to 101 atoms): 222 to 544 s each on 16 vCPUs (AMD EPYC, Intel Xeon).", "r²SCAN optical spectrum in VASP, 4 runs (99 to 101 atoms): 1,115 to 1,982 s each on 16 vCPUs (AMD EPYC, Intel Xeon)."]}